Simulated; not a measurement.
{"material": "amorphous Si₁₄Ge₅Se₈₁", "nominal_atomic_percent": {"Ge": 5.0, "Se": 81.0, "Si": 14.0}, "how_its_cells_were_made": "A learned potential (a NEP) cooled 6 melts of about 100 atoms (starting temperature 1200 K) at 0.7 K/ps, under 0.3 GPa, and another, PET-MAD, annealed them. VASP, in r²SCAN+rVV10 without spin, then relaxed each glass's atoms and volume at 0 K. The melts were cooled under a load, which was chosen to bring six trial glasses near their measured densities. So fast a quench leaves more disorder than a real glass has, and the composition may really crystallise or unmix.", "cell": "Number 3 of 6. One cell's values scatter about the glass's.", "atoms_in_the_cell": {"Ge": 5, "Se": 81, "Si": 14}, "structure": {"method": "A learned potential's quench, last relaxed in r²SCAN+rVV10 by our DFT code.", "cubic_cell_side_angstrom": 14.762, "positions_angstrom": {"Ge": [[8.89, 12.78, 8.65], [5.8, 11.32, 8.91], [13.58, 8.53, 8.67], [14.32, 2.11, 13.64], [13.67, 4.65, 12.21]], "Se": [[14.35, 4.35, 14.48], [11.35, 10.81, 13.34], [4.1, 7.1, 5.69], [5.6, 13.53, 8.09], [3.6, 6.02, 2.38], [4.77, 9.4, 12.85], [4.94, 5.51, 12.23], [10.98, 2.22, 1.65], [10.34, 8.67, 5.73], [13.3, 9.88, 1.83], [8.11, 11.07, 1.03], [10.39, 14.47, 13.86], [8.76, 7.01, 6.01], [11.81, 13.01, 12.66], [3.83, 7.41, 9.5], [11.26, 8.18, 8.98], [1.71, 7.36, 12.57], [2.44, 9.28, 2.98], [0.11, 6.81, 7.63], [9.91, 0.02, 5.25], [9.2, 5.7, 1.65], [7.16, 3.61, 8.61], [10.01, 5.18, 5.08], [1.49, 1.6, 6.98], [4.8, 2.98, 0.44], [4.28, 3.34, 5.11], [14.73, 9.5, 10.55], [4.53, 11.48, 1.11], [2.99, 14.64, 6.29], [2.16, 10.46, 6.46], [5.99, 8.24, 14.54], [3.61, 5.28, 8.72], [13.31, 9.88, 14.25], [13.41, 11.42, 10.37], [14.46, 0.09, 10.41], [8.74, 6.55, 10.76], [11.7, 8.22, 2.35], [12.69, 2.48, 11.94], [1.8, 1.86, 12.89], [9.08, 6.05, 14.1], [4.85, 11.78, 4.86], [11.46, 0.57, 8.75], [5.13, 14.4, 14.23], [2.0, 12.76, 12.66], [3.83, 10.97, 10.17], [8.39, 3.03, 11.91], [5.94, 13.07, 12.5], [2.94, 5.59, 13.5], [5.93, 9.6, 7.28], [7.49, 13.15, 6.76], [1.41, 1.53, 3.31], [14.74, 12.91, 9.09], [13.43, 10.26, 7.01], [7.87, 11.25, 10.14], [11.83, 13.37, 2.39], [6.29, 8.74, 3.31], [3.51, 0.08, 10.27], [6.08, 7.99, 8.97], [9.38, 0.07, 9.78], [6.97, 5.35, 2.27], [0.27, 9.33, 5.6], [10.05, 9.42, 3.51], [10.78, 11.91, 7.56], [4.56, 3.95, 10.62], [2.59, 9.25, 13.68], [0.79, 4.73, 10.74], [14.21, 4.89, 8.81], [10.92, 4.28, 9.27], [12.4, 6.63, 12.03], [1.08, 4.8, 4.91], [8.52, 2.4, 7.08], [4.64, 0.04, 2.88], [7.72, 12.7, 2.72], [6.52, 3.05, 2.05], [1.46, 12.66, 3.31], [8.29, 3.63, 5.09], [13.32, 14.1, 5.81], [14.04, 0.28, 0.31], [10.0, 4.03, 13.3], [5.63, 1.84, 13.37], [12.5, 2.17, 3.47]], "Si": [[10.98, 6.33, 10.27], [2.06, 2.77, 5.13], [3.91, 12.9, 11.42], [4.16, 7.91, 3.55], [3.29, 5.31, 4.54], [8.77, 4.34, 10.07], [2.63, 14.51, 4.0], [11.91, 0.07, 4.15], [5.42, 12.68, 2.82], [11.81, 0.26, 0.8], [6.17, 9.89, 1.32], [2.75, 11.09, 4.37], [11.32, 14.03, 6.89], [1.66, 14.76, 11.6]]}}, "density": {"method": "The volume that VASP's r²SCAN+rVV10 gave after the learned potential's quench.", "known_error": "It was about 4% under the measured density in 32 chalcogenide glasses and films.", "g_per_cm3": 3.69}, "thermal_conductivity": {"method": "Calculated by the harmonic theory of Allen and Feldman, in r²SCAN+rVV10 without spin, by our plane-wave PAW DFT code. That relaxed the cell's atoms again at its volume, to 0.003 eV/Å, and found its force constants by perturbation theory, at 300 eV and Γ. They were interpolated to 4×4×4 wavevectors, with the long-ranged forces of the Born charges. A mode's diffusivity sums its couplings to the others by the heat flux, and we gave that sum's delta function a Gaussian's standard deviation of 0.41 meV, which is four spacings of the lower half of the modes. The modes have Bose–Einstein statistics, and the structure is frozen at every temperature. Anharmonicity, the long free paths of sound waves, any electrons' heat and a film's interfaces are left out.", "known_error": "It usually reads low, and it failed its check on changes. For about 35 chalcogenide glasses and films at room temperature, it gave a median of about 0.75 of the measured value, and 0.6 to 1.15 for eight in ten. Most bulk selenides read about 0.7, as did Ge₂Sb₂Te₅, the best-measured film, while one laboratory's films and two Te-rich glasses mostly read high. It followed the changes among bulk Ge–Ga–Se glasses, but among like tellurides it did worse than assuming none. Other temperatures are unchecked, and many such glasses soften or crystallise below 600 K.", "at_300_k_w_per_m_k": 0.119, "along_x_y_and_z_at_300_k_w_per_m_k": [0.0924, 0.153, 0.112], "by_temperature_w_per_m_k": {"100 K": 0.105, "150 K": 0.112, "200 K": 0.116, "250 K": 0.118, "300 K": 0.119, "400 K": 0.121, "500 K": 0.122, "600 K": 0.122}}, "dielectric_response": {"method": "Perturbation theory in r²SCAN+rVV10 by our DFT code, on one shifted k-point, with the ions' part from the harmonic modes at Γ. One soft mode can dominate that part in a cell.", "known_error": "These weren't checked against measurements, and defect levels in a quenched cell's gap can inflate them. In 99 chalcogenide cells the electronic constant was a median 6% above that of a method in VASP, and the static one 9%.", "electronic_dielectric_constant": 5.22, "static_dielectric_constant": 6.32, "mean_born_charges_e": {"Ge": 2.24, "Se": -0.52, "Si": 2.21}}, "run_times": ["r²SCAN+rVV10 relaxation, perturbation theory with a field and Allen–Feldman sums in our DFT code (100 atoms): 1,146 s on 16 vCPUs (AMD EPYC)."]}